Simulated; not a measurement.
{"formula": "SmRh", "space_group": "Pm-3m", "property": "phonon-limited electrical resistivity", "method": {"name": "An attempt at harmonic phonons and their coupling to the electrons by linear response in r²SCAN, without spin–orbit coupling, and then at the Boltzmann equation, whose result our own script scales to the converged plasma energy", "program": "our DFT code"}, "notes": ["Our DFT code relaxed the crystal again in r²SCAN, where its volume is the same. Linear response gave its harmonic phonons and their coupling to the electrons, on a mesh that stands for a supercell 15 Å wide. The electrons' smearing of 0.4 eV, with which the phonons were calculated, can hide a weak charge-density wave. For the sums over the Fermi surface, the phonons and their coupling were interpolated onto a much denser mesh.", "The remaining notes are on the crystal's structure and ground state.", "A real form can lie above another if it is made at high pressure or temperature. DFT can also misrank two forms, as r²SCAN puts rutile above anatase, and hcp Co above bcc.", "Sm is calculated as trivalent, with its 4f electrons held in the core, so their moment and levels are left out. Its PAW file is pslibrary's, regenerated with an added f projector that was set by agreement with VASP."], "caution": "Some of these results are doubtful; see the notes after them.", "structure": {"cell": {"a": 3.477}, "sites": [["Sm", "1a", 0, 0, 0], ["Rh", "1b", 0.5, 0.5, 0.5]], "relaxed_in": "r²SCAN", "starting_structure": "a measured one from the Crystallography Open Database"}, "values": {"resistivity_300K_microohm_cm": null}, "ground_state": {"method": "r²SCAN", "program": "our DFT code", "energy_above_hull_meV_per_atom": 8, "magnetic_order_without_4f_moments": "none"}, "notes_on_the_results": {"notes": ["No value is given. Its Fermi surface has features that are too fine for the mesh. There were 5 runs, in which the phonons' mesh, the k-points and the Fermi surface's mesh stood for supercells of the following widths. At 15, 44 and 118 Å, the Fermi surface wasn't well resolved, and λ was 0.38. At 15, 44 and 157 Å, the same happened. At 15, 44 and 207 Å, the same happened. At 15, 44 and 275 Å, the same happened. At 15, 44 and 364 Å, the same happened. No larger mesh was tried, by our limits on a calculation's memory and time.", "The run's numbers follow all the same. They may be far off.", "By the Boltzmann equation, phonons give a perfect crystal 14.8 μΩ cm at 300 K.", "Carriers, in r²SCAN: a plasma energy of 4.04 eV, 0.77 states per eV per atom at the Fermi level, and a root mean square speed of 0.41 × 10⁶ m/s. The density of states is averaged over much less than 0.1 eV, and a mean over that range differs from it.", "Scattering: λ = 0.38, and λ_tr = 0.32 with each collision counted by how much it turns the current. Half of λ_tr comes from phonons under 9.2 meV. The lifetime, by Drude's formula, is 20.3 fs.", "In μΩ cm, the resistivity is 1207 λ_tr over the square of the plasma energy in eV, times 0.99 for how fully 300 K excites the phonons, and times 0.64 for the rest: the current favours the states that scatter least, and the bands change within kT of the Fermi level. With only the temperature and the phonons' excitation changed, as in Ziman's formula, it rises by 0.343% per K at 300 K, and falls to 3.17 μΩ cm at 77 K, where that formula errs high. Half of the resistivity at 77 K comes from phonons under 8.3 meV.", "The mean free path, weighted by the current, is 14.9 nm. A square wire 8 nm wide along an edge of the cubic cell would have 32.5 μΩ cm, if its walls scatter every electron diffusely. Wires in other directions may differ: in our two tests on cubic metals, they gave up to 7% more in NiAl, and about twice as much in ReO₃.", "By Drude's formula, the resistivity is scaled from the plasma energy on the Fermi surface's mesh to the converged one. The mean free path isn't scaled, and its change with the mesh isn't given. With an eighth of the points on the mesh for the Fermi surface, the resistivity comes out within 1%, and the wire's differs by under 1%. The density of states on the mesh for the Fermi surface is 22% above the converged one, so λ is probably about as much too high. The figure that is given for the states at the Fermi level is the converged one, and not the mesh's. These numbers are from the run at 15, 44 and 364 Å. At q = (0.5, 0, 0) and q = (0.5, 0.5, 0) in the reciprocal axes of the cell that is given, where a distortion would double the primitive cell, the phonons are merely interpolated, so an instability there could be missed.", "The Fermi level lies on a narrow peak, where the density of states is 52% above its mean over about 0.2 eV either way. The smeared phonons don't feel that peak, and scattering would wash it out, so λ may be too high. Spin fluctuations are left out, and if they are strong here they would add to the resistivity. The 4f moments of Sm, which would scatter the carriers too, are left out.", "The remaining notes are on the crystal's structure and ground state.", "The crystal lies 8 meV per atom above another structure of this formula, one built by analogy with a form of CeRh, in space group Cmcm."], "on_the_method": {"known_error": "In our tests it gave 0.35 to 1.6 times the measured resistivities of 37 compounds, and typically 0.85 times, but no crystal in those tests has 4f moments. Those runs had passed the checks that this one failed."}}, "run_times": {"this_property": ["Our DFT code, r²SCAN single point (2 atoms, 256 k-points): 4 s on 4 vCPUs (Intel Xeon).", "Our DFT code, r²SCAN relaxation, 2 runs (2 atoms, 2 steps): 6 s (2,000 k-points) and 7 s (5,324 k-points) on 4 vCPUs (Intel Xeon).", "Our DFT code, r²SCAN DFPT electron–phonon coupling with its ground state, Boltzmann resistivity and Eliashberg equations, 3 runs (2 atoms, 1,458 k-points, 54-point q-mesh): from 3.9 min (148,176-point fine k- and q-mesh) to 5.3 min (65,536-point fine k- and q-mesh) on 16 vCPUs (Intel Xeon), summing to 14 min.", "Our DFT code, r²SCAN DFPT electron–phonon coupling with its ground state, Boltzmann resistivity and Eliashberg equations, 2 runs (2 atoms, 1,458 k-points, 54-point q-mesh): 4.9 min (351,232-point fine k- and q-mesh) and 20 min (810,448-point fine k- and q-mesh) on 60 vCPUs (Intel Xeon).", "Together these used 29 vCPU-hours."]}}